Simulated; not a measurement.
{"formula": "La2Zr2O7", "space_group": "Cmc2_1", "property": "Bader charges", "method": {"name": "r²SCAN, with Bader's analysis of the density", "program": "our DFT code", "known_error": "In our tests on over 100 crystals, our DFT code's and VASP's mean charges of an element differed by 0.01 e in the median, and by about 0.3 e at most, in perchlorates, where our DFT code's match a calculation with all the electrons."}, "notes": ["A Bader charge is not an oxidation state: in a salt it's usually smaller, and in an alloy it also counts how the atoms share the space.", "Our own script averages the atoms' charges, and gives any maximum of the density on a bond between two like atoms of a non-metal or metalloid to those atoms.", "The remaining notes are on the crystal's structure and ground state.", "The gap in r²SCAN is typically 20 to 30% too narrow, by our tests."], "values": {"mean_charges_e": {"La": 2.18, "Zr": 2.64, "O": -1.38}, "mean_basin_volumes_Å3": {"La": 19.4, "Zr": 10.1, "O": 14.9}}, "structure": {"cell": {"a": 4.087, "b": 27.558, "c": 5.79}, "sites": [["La", "4a", 0, 0.0566, 0], ["La", "4a", 0, 0.2161, 0.4416], ["Zr", "4a", 0, 0.3423, 0.4534], ["Zr", "4a", 0, 0.4461, 0.9679], ["O", "4a", 0, 0.0415, 0.4389], ["O", "4a", 0, 0.1483, 0.9399], ["O", "4a", 0, 0.2849, 0.6849], ["O", "4a", 0, 0.2898, 0.195], ["O", "4a", 0, 0.3901, 0.7405], ["O", "4a", 0, 0.4114, 0.2746], ["O", "4a", 0, 0.4861, 0.6374]], "relaxed_in": "r²SCAN", "starting_structure": "a guess, made by putting other elements into another crystal's structure, and relaxing or resizing it with learned potentials"}, "ground_state": {"method": "r²SCAN", "program": "our DFT code", "energy_above_hull_meV_per_atom": 70, "magnetic_order": "none"}, "notes_on_the_results": {"notes": ["The remaining notes are on the crystal's structure and ground state.", "The crystal lies 70 meV per atom above another structure of this formula, a measured one (COD 2002248) in space group Fd-3m."]}, "run_times": {"this_property": ["Our DFT code, r²SCAN single point with Bader charges (22 atoms, 189 k-points): 21 s on 16 vCPUs (AMD EPYC)."]}}